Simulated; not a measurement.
{"formula": "BaPtF6", "space_group": "R-3m", "property": "electric field gradients and quadrupole couplings", "method": {"name": "r²SCAN", "program": "dft", "known_error": "In our tests on 74 crystals, 83 quadrupole couplings of various elements lay typically 10% from the measured ones, and within 25% four times in five, though small ones can be far off."}, "notes": ["The gradients are for atoms at rest. Vzz is the tensor's principal value of largest size. A coupling is the size of eQVzz/h, for the isotope's tabulated quadrupole moment Q (Stone, IAEA, INDC(NDS)-0833, 2021).", "Spin–orbit coupling is left out, which can move the gradients at and beside Pt. In our tests it moved some heavy elements' by next to nothing, and Bi's in Bi₂Se₃ by over half.", "The remaining notes are on the crystal's structure and ground state.", "In our tests on compounds of Rh, Ir, Pd, Pt or Au with oxygen or a halogen, the gap in r²SCAN was typically 30 to 50% narrower than HSE06's, which may itself be too wide.", "With spin–orbit coupling a gap in r²SCAN is usually too narrow, so it needn't be nearer the real one than the gap without."], "structure": {"cell": {"a": 7.488, "c": 7.263}, "sites": [["Ba", "3a", 0, 0, 0], ["Pt", "3b", 0, 0, 0.5], ["F", "18h", 0.117, 0.883, 0.6671]], "relaxed_in": "r²SCAN", "starting_structure": "a calculated one from the Open Quantum Materials Database"}, "values": {"sites": {"Ba": {"Vzz_1e21_V_per_m2": 1.68, "asymmetry": 0.0, "Vzz_axis": "along c", "isotope": "137Ba", "quadrupole_coupling_size_MHz": 9.6, "highest_NQR_line_MHz": 4.8}, "Pt": {"Vzz_1e21_V_per_m2": null}, "F": {"Vzz_1e21_V_per_m2": 21.2, "asymmetry": 0.18}}}, "ground_state": {"method": "r²SCAN", "program": "dft", "energy_above_hull_meV_per_atom": 5, "magnetic_order": "none"}, "notes_on_the_results": {"notes": ["In 10²¹ V/m², Vzz comes out as +3.45 (asymmetry 0.00) at Pt. That isn't given as a value, since it's what is left of large parts that cancel, on which our codes have disagreed.", "The remaining notes are on the crystal's structure and ground state.", "The crystal lies 5 meV per atom above another structure of this formula, one from OQMD in space group R-3."]}, "run_times": {"this_property": ["r²SCAN single point with electric field gradients (8 atoms, 320 k-points): 5 s on 4 vCPUs (AMD EPYC)."]}}